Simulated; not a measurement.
{"formula": "CoGaTeO6", "space_group": "C2/c", "property": "effective masses", "method": {"name": "r²SCAN+U without spin–orbit coupling or phonons, as the bare bands' conductivity masses, averaged over each edge's carriers at 300 K", "program": "The DFT code and BoltzTraP2 26.3.1"}, "notes": ["A carrier's mass is the harmonic mean over directions.", "The distance to the next band is the least at one k-point, among the states within 0.1 eV of the edge.", "The moments are held in their order, which a real crystal may have lost at 300 K. Another order, even of nearly the same energy, can halve or double a heavy mass.", "Values are capped at 50 mₑ. A heavier mass is only rough, and the interpolation's noise can make it far too light.", "These masses can depend strongly on the U, and with the same U two codes differed by a quarter in one of our tests. Real carriers in such a crystal may hop as small polarons, which are left out.", "Coordinates of k are in the reciprocal axes of the conventional cell.", "The remaining notes are on the crystal's structure and ground state.", "The crystal's structure is within 0.1 Å of space group P-31c.", "In our tests on oxides, the gap in r²SCAN with a U missed measured ones by 0.5 eV on average, and was about as often too wide as too narrow.", "r²SCAN+U can choose the wrong magnetic order, or give one to a crystal that really has none.", "With a U, an order of the d orbitals can distort a crystal far more than it really does."], "caution": "Some of these results are doubtful; see the notes after them.", "structure": {"cell": {"a": 4.971, "b": 8.689, "c": 8.707, "beta": 90.25}, "sites": [["Co", "4a", 0, 0, 0], ["Ga", "4e", 0, 0.3334, 0.25], ["Te", "4e", 0, 0.6663, 0.25], ["O", "8f", 0.1596, 0.4971, 0.8708], ["O", "8f", 0.1657, 0.1729, 0.8703], ["O", "8f", 0.1767, 0.1696, 0.3702]], "relaxed_in": "r²SCAN+U (U = 2.3 eV on Co)", "starting_structure": "a calculated one from the Alexandria database"}, "values": {"electron_mass_mₑ": 8.0, "electron_masses_by_direction_mₑ": {"along a": 5.1, "along b": 6.1, "along c": "over 50"}, "electron_density_of_states_mass_mₑ": 8.4, "effective_density_of_conduction_states_at_300_K_per_cm3": 6.1e+20, "conduction_bottom_at": "zone-boundary point k = (0.5, 0.5, 0)", "distance_to_the_next_conduction_band_of_its_spin_eV": 0.38, "hole_mass_mₑ": 4.5, "hole_masses_by_direction_mₑ": {"at 10° from c": 2.4, "at 10° from the normal to the bc plane": 7.7, "along b": 8.6}, "hole_density_of_states_mass_mₑ": 8.1, "effective_density_of_valence_states_at_300_K_per_cm3": 5.7e+20, "valence_top_at": "zone-boundary point k = (0.5, 0.5, 0)", "distance_to_the_next_valence_band_of_its_spin_eV": 0.0}, "ground_state": {"method": "r²SCAN+U", "program": "dft", "energy_above_hull_meV_per_atom": 108, "magnetic_order": "antiferromagnetic", "kind_of_order_is_decided_in_this_method": false}, "notes_on_the_results": {"notes": ["Electrons, whose edge lies at the zone-boundary point k = (0.5, 0.5, 0): 5.08 mₑ along a, 6.14 along b and 75 along c, with a harmonic mean of 8.04. Their density-of-states mass, with all bands and valleys, is 8.37 mₑ. At the edge's own wavevector, the next band of its spin lies 0.50 eV higher. Among the states within 0.1 eV of the edge, that vertical distance falls to about 0.38 eV.", "The gap of these bands, 1.09 eV, is well under HSE06's, 2.32, but HSE06 can overstate the gaps of such compounds, so either may be the nearer.", "The remaining notes are on the crystal's structure and ground state.", "The crystal's relaxation began in space group P-31c with 18 atoms in the primitive cell, and didn't keep that symmetry.", "Another structure of this formula, one built by analogy with a form of GaCrTeO₆, in space group P4_2nm, lies 107 meV per atom below the crystal."], "on_the_method": {"known_error": "We have no test on magnets or on bands as narrow as its electrons' and holes', whose masses depend strongly on the functional and the U, and whose real carriers often hop as small polarons."}}, "run_times": {"this_property": ["r²SCAN+U single point with band energies, 5 runs (18 atoms, 245 k-points, spin-polarised): from 46 s (bands at 151 k-points) to 72 s (bands at 320 k-points) on 16 vCPUs (AMD EPYC), summing to 4.8 min.", "BoltzTraP2, band interpolation and Boltzmann transport (18 atoms, 14 bands, 693 irreducible k-points): 15 s on 4 vCPUs (AMD EPYC).", "Together these used 78 vCPU-minutes."]}}